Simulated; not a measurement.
{"formula": "Cs2TlSb2Cl9", "space_group": "P-3m1", "property": "Bader charges", "method": {"name": "r²SCAN+rVV10, with Bader's analysis of the density", "program": "our DFT code", "known_error": "In our tests on over 100 crystals, our DFT code's and VASP's mean charges of an element differed by 0.01 e in the median, and by about 0.3 e at most, in perchlorates, where our DFT code's match a calculation with all the electrons."}, "notes": ["Sites are numbered by element in the order of the structure's list, and are given only where an element's atoms differ by 0.05 e or more.", "A Bader charge is not an oxidation state: in a salt it's usually smaller, and in an alloy it also counts how the atoms share the space.", "Our own script averages the atoms' charges, and gives any maximum of the density on a bond between two like atoms of a non-metal or metalloid to those atoms.", "The values leave out spin–orbit coupling.", "The remaining notes are on the crystal's structure and ground state.", "Without spin–orbit coupling, the gap in r²SCAN+rVV10 of a halide of Tl or Pb is typically about 10% too narrow.", "With spin–orbit coupling a gap in r²SCAN+rVV10 is usually too narrow, so it needn't be nearer the real one than the gap without."], "structure": {"cell": {"a": 7.386, "c": 9.246}, "sites": [["Cs", "2d", "1/3", "2/3", 0.3327], ["Tl", "1a", 0, 0, 0], ["Sb", "2d", "1/3", "2/3", 0.8094], ["Cl", "3e", 0.5, 0, 0], ["Cl", "6i", 0.1675, 0.8325, 0.6639]], "relaxed_in": "r²SCAN+rVV10", "starting_structure": "a calculated one, made by putting other elements into a structure from the Materials Project or the Crystallography Open Database and relaxing it with the learned potential PET-OMat"}, "values": {"mean_charges_e": {"Cs": 0.88, "Tl": 0.83, "Sb": 1.67, "Cl": -0.66}, "charges_of_unlike_sites_e": {"Cl1": -0.7, "Cl2": -0.64}, "mean_basin_volumes_Å3": {"Cs": 37.4, "Tl": 36.2, "Sb": 17.9, "Cl": 32.2}}, "ground_state": {"method": "r²SCAN+rVV10", "program": "our DFT code", "energy_above_hull_meV_per_atom": 18, "magnetic_order": "none"}, "run_times": {"this_property": ["Our DFT code, r²SCAN+rVV10 single point with Bader charges (14 atoms, 100 k-points): 35 s on 4 vCPUs (Intel Xeon)."]}}